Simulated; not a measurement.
{"formula": "Ti2MnSi2", "space_group": "Immm", "property": "optical response and colour of a metal", "method": {"name": "r²SCAN", "program": "dft", "known_error": "In our tests on 21 metals, its reflectance near 633 nm missed the measured one by 4 percentage points in the median, but by 19 to 28 in copper, TiN and AuAl₂, and in an earlier test by 38 in VN."}, "notes": ["The spectrum is that of independent particles, without local fields or spin–orbit coupling. The free electrons' damping isn't calculated, but taken as 0.1 eV. The transitions between bands are smeared by 0.1 eV, and their lifetimes, which would smooth peaks and dips, are left out.", "A reflectance is a flat surface's at normal incidence, and the colour is that of its mirror reflection in daylight. They and ε are means over polarisations. The film is free-standing and has that mean ε, and the sunlight is AM1.5G. The sphere is far smaller than the wavelength, and a value for a range is a mean over photon energy.", "These are the figures of the magnetic order that is given, and can change much with that order. The plasma energy and colour can be far off if the moments are false.", "The lowest plasmon is taken as the first energy at which ε₁ rises through zero with an ε₂ under 2, or under 5 if that zero is sharp. The strongest peak of energy loss can lie far higher. Over 8 eV ε₁ often grazes zero, so the plasmon can be many eV wide, and another zero could have counted. Its energy hasn't been tested against measurement.", "The remaining notes are on the crystal's structure and ground state.", "r²SCAN can give a metal moments that are too large, or that the real one lacks, and can choose the wrong order."], "values": {"unscreened_plasma_energy_of_free_electrons_eV": 2.09, "least_unscreened_plasma_energy_over_polarisations_eV": 1.79, "polarisation_of_plasmon_and_onset": "along a", "lowest_plasmon_eV": 18.78, "interband_onset_eV": null, "reflectance_percent": {"450 nm": 49, "550 nm": 49, "633 nm": 48, "650 nm": 48}, "permittivity_at_633_nm": {"ε1": 3.7, "ε2": 17}, "interband_ε2": {"0.5 eV": 62, "0.75 eV": 54, "1 eV": 44, "1.25 eV": 32, "1.5 eV": 24, "2 eV": 17, "3 eV": 14, "5 eV": 9.9}, "colour_CIELAB": {"L*": 75, "a*": 0, "b*": 0, "C*": 0}, "sunlight_absorbed_by_an_opaque_piece_percent": 45, "daylight_through_a_10_nm_film_percent": 25, "width_of_hyperbolic_range_eV": 0.0, "absorption_of_a_small_sphere_in_water_um2_per_um3": {"400 to 700 nm": 15, "700 to 1350 nm": 5.3}, "mean_interband_ε2_from_800_to_2500_nm": 42}, "structure": {"cell": {"a": 3.722, "b": 5.213, "c": 7.467}, "sites": [["Ti", "4i", 0, 0, 0.2968], ["Mn", "2b", 0, 0.5, 0.5], ["Si", "4g", 0, 0.277, 0]], "relaxed_in": "r²SCAN", "starting_structure": "a calculated one from the Alexandria database"}, "ground_state": {"method": "r²SCAN", "program": "dft", "energy_above_hull_meV_per_atom": 53, "magnetic_order": "antiferromagnetic"}, "notes_on_the_results": {"notes": ["The free electrons' plasma energy is 2.09 eV (2.4 along a, 2.1 along b and 1.8 along c). The plasmon is given for light polarised along a, where the crystal conducts best. That polarisation's ε₁ first rises through zero at 0.68 eV, but with an ε₂ of 41 that is too damped to count as a plasmon. The lowest zero that is sharp, or has little loss, is the plasmon at 18.78 eV.", "For light polarised along a, the ε₂ of the transitions between bands is already over 1 at 0.3 eV, the lowest energy that is looked at, so no onset is given. A clear window, in which it stays under 1 just above the plasmon, is looked for only where the plasmon lies under 5 eV.", "At 633 nm, depending on the polarisation, it reflects 52% along a, 45% along b and 46% along c, a contrast of 7 points.", "The absorption of a small sphere of it in water has no strong, clear peak between 0.5 and 5 eV, but rises to 43 μm² per μm³ by 5 eV. The sphere's plasmon needs ε₁ near −3.5 and a small ε₂.", "From 4.90 eV to 7.24 eV, ε₁ is negative for one polarisation and positive for another, and that is the widest of several such stretches. But to count as hyperbolic it has to be larger in size than ε₂ in both, and no such range is 0.05 eV wide. Within that stretch it comes nearest at 5.96 eV, where ε is −2.5 + 9.3i along a, 2.3 + 8.4i along b and 1.6 + 10i along c."]}, "run_times": {"this_property": ["r²SCAN single point with independent-particle optics (10 atoms, 600 k-points, 300-point k-mesh for the optics, 123 bands, k·p interpolation between the k-points, spin-polarised): 30 s on 16 vCPUs (AMD EPYC)."]}}